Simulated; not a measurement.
{"formula": "SmAg2Ge2", "space_group": "I4/mmm", "property": "Bader charges", "method": {"name": "r²SCAN, with Bader's analysis of the density", "program": "our DFT code", "known_error": "In our tests on ten compounds of lanthanides with 4f in the core, our DFT code's charge on the lanthanide was 0.03 to 0.08 e higher than VASP's, and no other element's differed by more."}, "notes": ["A Bader charge is not an oxidation state: in a salt it's usually smaller, and in an alloy it also counts how the atoms share the space.", "Our own script averages the atoms' charges, and gives any maximum of the density on a bond between two like atoms of a non-metal or metalloid to those atoms.", "Electrons between the atoms, as in an electride, count as an atom's unless the density has a maximum there.", "The remaining notes are on the crystal's structure and ground state.", "Sm is calculated as trivalent, with its 4f electrons held in the core, so their moment and levels are left out. Its PAW file is pslibrary's, regenerated with an added f projector that was set by agreement with VASP."], "structure": {"cell": {"a": 4.243, "c": 11.085}, "sites": [["Sm", "2a", 0, 0, 0], ["Ag", "4d", 0, 0.5, 0.25], ["Ge", "4e", 0, 0, 0.3911]], "relaxed_in": "r²SCAN", "starting_structure": "a calculated one from the Materials Project"}, "values": {"mean_charges_e": {"Sm": 1.59, "Ag": -0.24, "Ge": -0.55}, "mean_basin_volumes_Å3": {"Sm": 19.9, "Ag": 19.4, "Ge": 20.6}}, "ground_state": {"method": "r²SCAN", "program": "our DFT code", "energy_above_hull_meV_per_atom": 0, "magnetic_order_without_4f_moments": "none"}, "run_times": {"this_property": ["Our DFT code, r²SCAN single point with Bader charges (5 atoms, 864 k-points): 16 s on 4 vCPUs (AMD EPYC)."]}}